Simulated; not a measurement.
{"formula": "V4CoRh4", "space_group": "I4/mmm", "property": "relaxed structure and formation energy", "method": {"name": "r²SCAN", "program": "dft", "known_error": "On magnetic metals in our tests, it missed measured formation enthalpies by 0.08 eV per atom and volumes by 2% on average. Its competing phases and elements may have used any of our builds. Put on one zero, their energies agreed within 0.13 meV per atom in nine of ten, but about one magnetic run in fifty ended in another state."}, "notes": ["A learned potential took the relaxation's first steps, and DFT finished it. No distortion of lower symmetry was looked for, except any that an order of spins or orbitals brings, so the crystal may be unstable against one.", "The hull is built from a list of measured and predicted phases of these elements, in the same method. Most of those were relaxed by a learned potential and then loosely by DFT, which in a few left the potential's cell as it was.", "In our tests the cohesive energies of 22 transition metals missed by 0.4 eV per atom on average, and a compound carries its elements' errors in proportion.", "The states at the Fermi level are averaged over about 0.1 eV.", "The formation energy is relative to bcc V, ferromagnetic fcc Co (lower in r²SCAN than its usual form) and fcc Rh.", "Our list of phases has no other structure of this formula, so none was compared.", "r²SCAN puts the magnetic metals Cr, Fe and Co too low in energy beside many of their compounds, so one that has been made can seem unstable, most of all where that element is among its competing phases. In our tests, the formation energies of CoSb, Co₂P, Zr₂Co, HfCo₂, FeGe, FeSi and Cr₃Si lay about 0.1 to 0.2 eV per atom above measured ones, but those of Pt's alloys with Cr or Fe (CrPt₃, FePt, FePt₃ and Fe₃Pt) lay about as far below.", "r²SCAN can give a metal moments that are too large, or that the real one lacks, and can choose the wrong order."], "caution": "Some of these results are doubtful; see the notes after them.", "structure": {"cell": {"a": 8.038, "c": 3.68}, "sites": [["V", "8i", 0.321, 0, 0], ["Co", "2a", 0, 0, 0], ["Rh", "8h", 0.3359, 0.3359, 0]], "relaxed_in": "r²SCAN", "before_relaxation": {"source": "a calculated one from the Alexandria database", "space_group": "I4/mmm", "cell": {"a": 8.094, "c": 3.693}, "sites": [["V", "8i", 0.3204, 0, 0], ["Co", "2a", 0, 0, 0], ["Rh", "8h", 0.3361, 0.3361, 0]]}}, "values": {"formation_energy_eV_per_atom": -0.29, "energy_above_hull_meV_per_atom": 104, "cohesive_energy_eV_per_atom": 5.31, "band_gap_eV": 0.0, "states_at_fermi_level_per_eV_per_atom": 0.89, "unenhanced_sommerfeld_coefficient_mJ_per_K2_per_mol_of_atoms": 2.09, "density_g_per_cm3": 9.42, "volume_Å3_per_atom": 13.21, "magnetic_order": "ferrimagnetic", "kind_of_order_is_decided_in_this_method": false, "net_moment_μB_per_formula_unit": 1.23, "dimensions_of_bonding": 3, "is_polar": false, "nearest_neighbours_Å": {"V–Co": 2.58, "V–Rh": 2.59}, "neighbours": {"V": "1 Co at 2.58 Å, 6 Rh (4 at 2.59 and 2 at 2.70 Å) and 5 V (4 at 2.74 and 1 at 2.88 Å) [cuboctahedron]", "Co": "4 V at 2.58 Å and 8 Rh at 2.62 Å [cuboctahedron]", "Rh": "6 V (4 at 2.59 and 2 at 2.70 Å), 2 Co at 2.62 Å and 4 Rh (2 at 2.64 and 2 at 2.68 Å) [cuboctahedron]"}, "shortest_distances_of_other_pairs_Å": {"Co–Co": 3.68}, "lowest_mixture_of_other_formulas": [{"formula": "VRh", "space_group": "Cmmm", "share_of_atoms": 0.889, "formation_energy_eV_per_atom": -0.442, "structure_is_from": "the Materials Project"}, {"formula": "Co", "share_of_atoms": 0.111}], "energy_above_that_mixture_meV_per_atom": 104}, "notes_on_the_results": {"notes": ["The magnetic order is undecided, since the lowest states are too close to rank with confidence."]}, "run_times": {"relaxation_and_ground_state": ["The learned potential PET-OMat, first guess at the structure, which DFT may not use (9 atoms): 9 s on 4 vCPUs (AMD EPYC).", "r²SCAN single point, 10 runs (9 atoms): from 7 s (81 k-points, spin-polarised) to 29 s (375 k-points, spin-polarised, light settings) on 4 vCPUs (AMD EPYC), summing to 2.9 min.", "r²SCAN single point, 10 runs (spin-polarised): from 12 s (9 atoms, 1,280 k-points) to 94 s (18 atoms, 640 k-points) on 16 vCPUs, summing to 7.3 min.", "r²SCAN relaxation, 3 runs (spin-polarised): from 16 s (18 atoms, 180 k-points, 5 steps) to 79 s (18 atoms, 175 k-points, 8 steps) on 16 vCPUs, summing to 1.9 min.", "r²SCAN relaxation (9 atoms, 320 k-points, 6 steps): 21 s on 4 vCPUs (AMD EPYC).", "r²SCAN single point with band energies (9 atoms, 1,280 k-points, bands at 229 k-points, spin-polarised): 20 s on 16 vCPUs (AMD EPYC).", "Together these used 2.8 vCPU-hours."]}}